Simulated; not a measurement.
{"formula": "Cu2ZnSiTe4", "space_group": "I-42m", "property": "Seebeck coefficient against doping and temperature", "of": {"carriers": "holes"}, "method": {"name": "Boltzmann equation at a constant relaxation time, on r²SCAN's bands with spin–orbit coupling and without rVV10", "program": "The DFT code and BoltzTraP2 26.3.1", "known_error": "In our tests on 18 doped crystals with gaps under 1 eV in r²SCAN, it missed 76 measured coefficients by 24 μV/K in the median, and nine in ten by under 100."}, "notes": ["BoltzTraP2 interpolated the bands from 183 k-points that symmetry leaves distinct, and misses further points near the edges by about 1 meV.", "The undoped values hang on the gap, and the coefficient above all on the assumption that electrons and holes have the same relaxation time. At 300 K they hold only for a perfect crystal, since a real one's defects can outnumber so few carriers.", "Each mass is that of one parabolic band with as many holes and the same conductivity or Seebeck coefficient. Those are of the holes alone, and count the undoped crystal's own among them.", "The values without an axis are for grains of all orientations side by side.", "While one sign of carrier conducts, the coefficient depends on how the relaxation time changes with energy, and not on its length. The second set of values has scattering in proportion to the density of states, which in doped crystals missed measurements by more, nearly always falling short, and sometimes had the wrong sign.", "Doping only moves the Fermi level in the static crystal's bands, which is crude at 10²¹ per cm³. Phonon drag and polarons are left out, and whether the crystal can be so doped or so heated isn't calculated.", "The remaining notes are on the crystal's structure and ground state.", "r²SCAN+rVV10 puts Cu's and Ag's filled d levels too high, so such a compound's gap is typically 0.6 to 1.1 eV too narrow, and can close.", "With spin–orbit coupling a gap in r²SCAN+rVV10 is usually too narrow, so it needn't be nearer the real one than the gap without."], "caution": "Some of these results are doubtful; see the notes after them.", "values": {"net_doping_per_cm3": [1e+18, 1e+19, 1e+20, 1e+21], "seebeck_coefficient_microvolt_per_K": {"300 K": [417, 235, 93, 35], "600 K": [141, 330, 168, 70], "900 K": [-51, 186, 224, 103]}, "seebeck_coefficient_with_scattering_by_density_of_states_microvolt_per_K": {"300 K": [300, 142, 48, 8], "600 K": [-21, 231, 96, 14], "900 K": [-145, 27, 132, 25]}, "seebeck_coefficient_by_axis_microvolt_per_K": {"a": {"300 K": [411, 232, 93, 36], "600 K": [114, 329, 169, 73], "900 K": [-77, 167, 226, 108]}, "c": {"300 K": [428, 241, 92, 32], "600 K": [198, 332, 165, 63], "900 K": [12, 224, 219, 93]}}, "conductivity_over_relaxation_time_1e18_per_ohm_m_s": {"300 K": [0.066, 0.64, 5.9, 44], "600 K": [0.13, 0.6, 5.5, 43], "900 K": [0.75, 0.86, 5.2, 41]}, "conductivity_over_relaxation_time_by_axis_1e18_per_ohm_m_s": {"a": {"300 K": [0.066, 0.63, 5.7, 45], "600 K": [0.13, 0.58, 5.4, 44], "900 K": [0.8, 0.88, 5.1, 42]}, "c": {"300 K": [0.065, 0.65, 6.2, 43], "600 K": [0.12, 0.62, 5.8, 42], "900 K": [0.66, 0.84, 5.3, 39]}}, "undoped_seebeck_coefficient_microvolt_per_K": {"300 K": -186, "600 K": -116, "900 K": -82}, "undoped_seebeck_coefficient_with_scattering_by_density_of_states_microvolt_per_K": {"300 K": -256, "600 K": -210, "900 K": -160}, "undoped_seebeck_coefficient_by_axis_microvolt_per_K": {"a": {"300 K": -214, "600 K": -142, "900 K": -107}, "c": {"300 K": -121, "600 K": -52, "900 K": -20}}, "undoped_conductivity_over_relaxation_time_1e18_per_ohm_m_s": {"300 K": 0.0014, "600 K": 0.13, "900 K": 0.77}, "undoped_conductivity_over_relaxation_time_by_axis_1e18_per_ohm_m_s": {"a": {"300 K": 0.0014, "600 K": 0.13, "900 K": 0.82}, "c": {"300 K": 0.0012, "600 K": 0.11, "900 K": 0.67}}, "undoped_carriers_of_each_sign_per_cm3": {"300 K": 7400000000000000.0, "600 K": 7.7e+17, "900 K": 5.2e+18}, "fermi_level_below_the_valence_band_top_eV": {"300 K": [-0.05, 0.02, 0.13, 0.41], "600 K": [-0.15, -0.05, 0.1, 0.4], "900 K": [-0.19, -0.13, 0.06, 0.37]}, "conductivity_mass_in_electron_masses": {"300 K": [0.43, 0.44, 0.48, 0.64], "600 K": [0.48, 0.48, 0.51, 0.65], "900 K": [0.52, 0.53, 0.55, 0.68]}, "seebeck_mass_in_electron_masses": {"300 K": [0.55, 0.6, 0.71, 1.2], "600 K": [0.7, 0.71, 0.77, 1.2], "900 K": [0.81, 0.82, 0.87, 1.2]}, "highest_power_factor_over_relaxation_time_1e10_W_per_m_K2_s": {"300 K": 5.3, "600 K": 21, "900 K": 44}, "doping_at_that_power_factor_per_cm3": {"300 K": 1e+21, "600 K": 1e+21, "900 K": 1e+21}, "seebeck_coefficient_at_that_power_factor_microvolt_per_K": {"300 K": 35, "600 K": 70, "900 K": 103}, "with_a_coefficient_of_at_least_100_microvolt_per_K": {"highest_power_factor_over_relaxation_time_1e10_W_per_m_K2_s": {"300 K": 5.2, "600 K": 18}, "doping_at_that_power_factor_per_cm3": {"300 K": 7e+19, "600 K": 4e+20}, "seebeck_coefficient_at_that_power_factor_microvolt_per_K": {"300 K": 112, "600 K": 102}}, "gap_of_these_bands_eV": 0.35}, "structure": {"cell": {"a": 5.948, "c": 11.838}, "sites": [["Cu", "4d", 0, 0.5, 0.25], ["Zn", "2a", 0, 0, 0], ["Si", "2b", 0, 0, 0.5], ["Te", "8i", 0.2423, 0.2423, 0.3703]], "relaxed_in": "r²SCAN+rVV10", "starting_structure": "a calculated one from the Materials Project"}, "ground_state": {"method": "r²SCAN+rVV10", "program": "dft", "energy_above_hull_meV_per_atom": 9, "magnetic_order": "none"}, "notes_on_the_results": {"notes": ["The undoped crystal's own electrons and holes change the coefficient by 10 μV/K or more up to 10¹⁹ per cm³ at 600 K and up to 10¹⁹ at 900 K, and the second set's often at heavier doping and lower temperature too. Those values, of which some even have their sign reversed, hang on the gap, and on giving electrons and holes the same relaxation time. r²SCAN usually makes a gap too narrow. HSE06 gives these bands a gap of 0.84 eV.", "The bands have a gap of 0.35 eV, against a gap of 0.51 eV without spin–orbit coupling.", "Within 0.3 eV of their top, the valence bands have maxima at Γ (one valley) and at Γ (one valley, 0.05 eV lower).", "The highest power factor is sought among the dopings of 10¹⁷ to 10²¹ per cm³ that give the coefficient the carriers' own sign, and leave the Fermi level within 0.5 eV of the gap. At 300, 600 and 900 K it is still rising at one of those limits. At 300 and 600 K its coefficient is under 100 μV/K in size, so the carriers' own conduction of heat would leave a poor thermoelectric."]}, "run_times": {"this_property": ["r²SCAN single point, 2 runs (8 atoms): 9 s (75 k-points) and 12 s (200 k-points) on 4 vCPUs.", "r²SCAN single point with band energies, 2 runs (8 atoms, 147 k-points): 12 s (bands at 7 k-points) and 35 s (bands at 70 k-points) on 4 vCPUs.", "r²SCAN+SOC single point with band energies, 4 runs (8 atoms, 5×5×5 k-mesh): from 33 s (bands at 27 k-points) to 67 s (bands at 18 k-points) on 16 vCPUs, summing to 3.8 min.", "BoltzTraP2, band interpolation and Boltzmann transport (8 atoms, 12 bands, 183 irreducible k-points): 9 s on 4 vCPUs (AMD EPYC).", "BoltzTraP2, band interpolation and search for valleys (8 atoms, 12 bands, 183 irreducible k-points): 8 s on 4 vCPUs (AMD EPYC).", "Together these used 67 vCPU-minutes."]}}